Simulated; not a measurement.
{"formula": "Bi2FeHfO6", "space_group": "P2_1/c", "property": "relaxed structure and formation energy", "method": {"name": "r²SCAN+U (U = 2.5 eV on Fe)", "program": "dft", "known_error": "On oxides and halides with a U in our tests, it missed measured formation enthalpies by 0.03 eV per atom and volumes by 1% on average. Its competing phases and elements may have used any of our builds. Put on one zero, their energies agreed within 0.13 meV per atom in nine of ten, but about one magnetic run in fifty ended in another state."}, "notes": ["A learned potential took the relaxation's first steps, and DFT finished it. No distortion of lower symmetry was looked for, except any that an order of spins or orbitals brings, so the crystal may be unstable against one.", "The values with spin–orbit coupling rest on a further run, with no atom moved and the spins started along c. All the others leave it out. In our tests on four compounds of Pb, formation energies lay 0.12 eV per atom below measured enthalpies on average without the coupling, and 0.03 below with it.", "The hull is built from a list of measured and predicted phases of these elements, in the same method. Most of those were relaxed by a learned potential and then loosely by DFT, which in a few left the potential's cell as it was.", "The energies of the metals with a U, and of O₂, F₂ and Cl₂, each have a shift that is fitted to measured formation enthalpies.", "A label such as O1 counts that element's sites, in the structure's order.", "Our list of phases has no other structure of this formula, so none was compared.", "Its gap is called direct or indirect in the zone of the magnetic cell, which is twice as large as the crystal's primitive cell and folds its bands.", "In our tests on oxides, the gap in r²SCAN with a U missed measured ones by 0.5 eV on average, and was about as often too wide as too narrow.", "With spin–orbit coupling a gap in r²SCAN+U is usually too narrow, so it needn't be nearer the real one than the gap without.", "r²SCAN+U can choose the wrong magnetic order, or give one to a crystal that really has none."], "caution": "Some of these results are doubtful; see the notes after them.", "values": {"formation_energy_eV_per_atom": -2.096, "energy_above_hull_meV_per_atom": 71, "band_gap_eV": 2.59, "gap_is_direct": true, "least_direct_gap_eV": 2.59, "density_g_per_cm3": 9.42, "volume_Å3_per_atom": 13.19, "magnetic_order": "antiferromagnetic", "kind_of_order_is_decided_in_this_method": true, "net_moment_μB_per_formula_unit": 0.0, "formation_energy_with_spin_orbit_eV_per_atom": -1.999, "band_gap_with_spin_orbit_eV": 1.95, "dimensions_of_bonding": 3, "is_polar": false, "nearest_neighbours_Å": {"Fe–O": 2.08, "Hf–O": 2.09, "Bi–O": 2.23}, "neighbours": {"Bi": "8 O (3 at 2.23 to 2.27 and 5 at 2.64 to 2.85 Å)", "Fe": "6 O (2 at 2.08 and 4 at 2.25 Å) [FeO₆ octahedron, angles 86 to 94°]", "Hf": "6 O (4 at 2.09 and 2 at 2.10 Å) [HfO₆ octahedron]", "O1": "1 Hf at 2.09 Å, 1 Fe at 2.25 Å and 3 Bi (1 at 2.27, 1 at 2.74 and 1 at 2.83 Å)", "O2": "1 Hf at 2.09 Å, 1 Fe at 2.25 Å and 3 Bi (1 at 2.25, 1 at 2.77 and 1 at 2.85 Å)", "O3": "1 Fe at 2.08 Å, 1 Hf at 2.10 Å and 2 Bi at 2.23 and 2.64 Å"}, "shortest_distances_of_other_pairs_Å": {"Bi–Fe": 3.33, "Bi–Hf": 3.37, "Fe–Hf": 3.93, "Bi–Bi": 3.94}, "lowest_mixture_of_other_formulas": [{"formula": "Bi2O3", "space_group": "P2_1/c", "share_of_atoms": 0.417, "formation_energy_eV_per_atom": -1.373, "structure_is_from": "the Materials Project"}, {"formula": "HfO2", "space_group": "P2_1/c", "share_of_atoms": 0.3, "formation_energy_eV_per_atom": -3.9, "structure_is_from": "the Materials Project"}, {"formula": "Fe2O3", "space_group": "R-3c", "share_of_atoms": 0.25, "formation_energy_eV_per_atom": -1.703, "structure_is_from": "the Materials Project"}, {"formula": "Bi", "share_of_atoms": 0.033}], "energy_above_that_mixture_meV_per_atom": 71}, "structure": {"cell": {"a": 5.578, "b": 6.016, "c": 9.561, "beta": 124.68}, "sites": [["Bi", "4e", 0.2399, 0.043, 0.7521], ["Fe", "2a", 0, 0, 0], ["Hf", "2d", 0.5, 0, 0.5], ["O", "4e", 0.1319, 0.1743, 0.4467], ["O", "4e", 0.2778, 0.6982, 0.444], ["O", "4e", 0.3688, 0.0368, 0.2474]], "relaxed_in": "r²SCAN+U (U = 2.5 eV on Fe)", "before_relaxation": {"source": "a calculated one from the Alexandria database", "space_group": "P2_1/c", "cell": {"a": 5.626, "b": 6.019, "c": 9.661, "beta": 124.61}, "sites": [["Bi", "4e", 0.2396, 0.0474, 0.7518], ["Fe", "2a", 0, 0, 0], ["Hf", "2d", 0.5, 0, 0.5], ["O", "4e", 0.1353, 0.177, 0.446], ["O", "4e", 0.2752, 0.6985, 0.4442], ["O", "4e", 0.3691, 0.0392, 0.2494]]}}, "notes_on_the_results": {"notes": ["Through its 8 O, Bi shares faces with 1 Fe and 1 Hf, edges with 4 Bi, 2 Fe and 2 Hf, and corners with 6 Bi, 1 Fe and 1 Hf. Through its 6 O, Fe shares faces with 2 Bi, edges with 4 Bi, and corners with 2 Bi and 6 Hf. Through its 6 O, Hf shares faces with 2 Bi, edges with 4 Bi, and corners with 2 Bi and 6 Fe.", "The formation energy is relative to rhombohedral Bi, Fe's fitted energy, hcp Hf and O₂'s fitted energy.", "Occupations of the d shells' natural orbitals, out of 1 for each spin, with U = 2.5 eV on Fe: Fe, majority 1.00 × 2, 0.99 × 3 and minority 0.98, 0.12, 0.08, 0.03 × 2.", "The electrons with a U may settle in several states, and this is the lowest that a search found in this cell.", "Its band edges weren't searched for again with spin–orbit coupling, so its gap with that may be too wide."]}, "run_times": {"relaxation_and_ground_state": ["The learned potential PET-OMat, first guess at the structure, which DFT may not use (20 atoms): 10 s on 4 vCPUs (AMD EPYC).", "r²SCAN+U single point, 8 runs (20 atoms): from 11 s (24 k-points, light settings) to 31 s (36 k-points, spin-polarised) on 4 vCPUs (AMD EPYC), summing to 3.2 min.", "r²SCAN+U single point, 11 runs (spin-polarised): from 14 s (40 atoms, 12 k-points, light settings) to 96 s (40 atoms, 72 k-points) on 16 vCPUs (AMD EPYC), summing to 4.8 min.", "r²SCAN+U search for the lowest filling of the orbitals (20 atoms, 12 k-points, spin-polarised, light settings): 1.9 min on 4 vCPUs (AMD EPYC).", "r²SCAN+U search for the lowest filling of the orbitals (40 atoms, 9 k-points, spin-polarised, light settings): 18 s on 16 vCPUs (AMD EPYC).", "r²SCAN+U relaxation (20 atoms, 36 k-points, spin-polarised, 7 steps): 24 s on 16 vCPUs (AMD EPYC).", "r²SCAN+U single point with band energies, 4 runs (40 atoms, spin-polarised): from 27 s (12 k-points, bands at 12 k-points) to 2.2 min (72 k-points, bands at 106 k-points) on 16 vCPUs (AMD EPYC), summing to 5.2 min.", "r²SCAN+U+SOC single point with band energies (40 atoms, 12 k-points, bands at 12 k-points): 1.9 min on 16 vCPUs (AMD EPYC).", "Together these used 3.7 vCPU-hours."]}}